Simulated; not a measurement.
{"formula": "GeSi", "space_group": "F-43m", "property": "point defect", "of": {"defect": "Ni on Ge's site"}, "method": {"name": "HSE06 supercell at one k-point, with the atoms relaxed from where r²SCAN left them after a search in PBEsol, and corrected for its size, with r²SCAN's changes of energy in a larger supercell of 128 atoms", "program": "VASP 6.6.1, with our DFT code for the band gap and the permittivities, our DFT code for the step to the valence-band top, our DFT code for the search for higher spins, and pydefect 0.10.1 for the correction", "known_error": "Twelve levels of V to Ni in five semiconductors, none an oxide or halide, lay 0.2 eV too near the valence band on average and up to 0.75; those tests had no larger supercell and no relaxation in the hybrid. This method failed a later check on 3d metals on a host atom's site, though it would have passed without the cases in Ge. It missed 10 of 29 measured levels, and we allowed at most a fifth. With each missed one put at a band edge, it was off by 22% of the gap on average, and a guess of mid-gap by 22%. That leaves out 16 more, which it hadn't settled or hadn't been run for. Of the 14 in hosts other than Ge it missed 1, and was off by 9%, against that guess's 22%. Any check of this hybrid's levels against measurement, here or in the notes, used r²SCAN's step from the supercell's highest filled level to the valence-band top. None was repeated with the hybrid's own step, which is used here. That step is calculated in our DFT code, and is taken to be the same in VASP."}, "notes": ["Only the nearest neighbours are listed, so longer bonds may be left out."], "caution": "Some of these results are doubtful; see the notes after them.", "structure": {"cell": {"a": 5.545}, "sites": [["Ge", "4a", 0, 0, 0], ["Si", "4c", 0.25, 0.25, 0.25]], "relaxed_in": "r²SCAN", "starting_structure": "a calculated one from the Materials Project"}, "values": {"host_band_gap_eV": 1.1, "stable_charges": [0, -1, -2], "further_charges_may_be_stable": true, "transition_levels": [{"charges": "0/-1", "above_valence_band_eV": 0.47, "below_conduction_band_eV": 0.63}, {"charges": "-1/-2", "above_valence_band_eV": 0.89, "below_conduction_band_eV": 0.21}], "capture_of_a_carrier": {"charge_before": 0, "captures": "electron", "zero_phonon_line_eV": 0.63, "relaxation_energy_eV": 0.19, "mean_phonon_energy_meV": 31, "huang_rhys_factor": null, "classical_barrier_to_nonradiative_capture_eV": null, "emission_peak_if_radiative_eV": 0.43, "emission_width_at_300_K_eV": 0.25}}, "ground_state": {"method": "r²SCAN", "program": "our DFT code", "energy_above_hull_meV_per_atom": 13, "magnetic_order": "none"}, "notes_on_the_results": {"notes": ["Charges from 0 to −4 were calculated, in a supercell of 54 atoms whose images lie 11.8 Å apart. There, at one mean-value k-point, away from Γ, VASP relaxed 25 defect structures with PBEsol, and then, with r²SCAN, the best at each charge that the defect held. A relaxation stops, often at its first step in the second functional, once it is predicted to gain under 4 meV more in the first or 8 meV in the second, and that gain is counted. One that runs out of steps may have up to 50 meV left. The size correction (after Kumagai and Oba) uses a static permittivity of 13.0.", "VASP then relaxed the perfect cell and six of the defect's structures in HSE06, on the same lattice. The perfect cell's atoms hardly moved. The valence-band top is the perfect cell's highest level, moved by HSE06's own step from its k-point to the true top, and the gap of 1.1 eV is HSE06's by our DFT code. The step from the perfect cell's highest filled level to the valence-band top is 0.26 eV, by two HSE06 runs in our DFT code on r²SCAN's structures: the perfect supercell at its one k-point, and the crystal's own cell on a k-mesh. Having only one k-point shifts that level, usually downwards through the exact exchange, and counting the step from it cancels that error.", "With r²SCAN, VASP also relaxed the states that are stable or nearly so in a larger supercell, of 128 atoms whose images lie 15.7 Å apart, and corrected them likewise. That changed their energies by +0.13 eV at 0, +0.19 eV at −1, +0.23 eV at −2 and +0.11 eV at −3. HSE06 wasn't run in that cell, and its energies at those charges are given the same changes.", "As the Fermi level rises through the gap, the defect's charge goes from 0 to −1, then −2. (0/−1) lies 0.47 eV above the valence-band top and 0.63 eV below the conduction-band bottom. (−1/−2) lies 0.89 eV above the valence-band top and 0.21 eV below the conduction-band bottom. No positive state was found to be stable in the gap.", "Counting from the valence-band top, the study from r²SCAN's energies, in the same gap, has (0/−1) at 0.54 eV; (−1/−2) at 0.89 eV.", "At a charge of −2, it has 4 Si at 2.18 Å, where Ge had 4 Si at 2.40 Å. At a charge of −1, with one unpaired electron and 66% of the atoms' spin on one Ni, it has 4 Si at 2.21 to 2.24 Å, where Ge had 4 Si at 2.40 Å. At a charge of 0, it has 4 Si at 2.20 to 2.28 Å, where Ge had 4 Si at 2.40 Å.", "Where a closed shell's last filled and first empty orbitals lay close in energy and were at least partly localised, our DFT code relaxed it in r²SCAN both without spin and as a triplet, in the first supercell. For the charge of −2, where they lay 0.70 eV apart, the triplet lies 0.23 eV higher than the closed shell. Our DFT code then ran HSE06 on both spins, each held at its own structure in r²SCAN. In HSE06 the triplet at −2 is 0.15 eV higher than the closed shell. At the closed shell's structure instead, the triplet lies 0.40 eV higher than the closed shell. The spins' order may differ in the larger supercell, where they weren't compared. No state with opposed spins and no net moment was sought.", "The defect's own relaxation in HSE06 gained 0.02 eV at 0, 0.03 eV at −1, 0.01 eV at −2, 0.01 eV at −3 and 0.01 eV at −4.", "At a charge of 0 the defect can capture an electron from the conduction-band bottom, which frees 0.63 eV. The atoms then move, by 2.3 amu^½ Å in mass-weighted distance, and give 0.19 eV to phonons, so the emission peaks at 0.43 eV. By the forces that set off that motion, the phonons' mean energy is 31 meV. That makes the band 0.18 eV wide at half its height in the cold, and 0.25 eV at 300 K. The classical barrier to capture and the Huang–Rhys factor are too sensitive to the small forces that were left on the initial structure to be given. Any error in HSE06's gap passes into these energies. Stiff modes rule the phonons' mean energy, so a Huang–Rhys factor made from it would be a lower bound. This isn't the light of a transition within Ni's own d or f shells, which wasn't calculated. In our one test, HSE06 put the emission of C in GaN 0.6 eV too low.", "Where Ni has a partly filled d or f shell, its levels are less sure, since its starting structures and spins come from semilocal functionals, and a hybrid too can misplace such a shell. No run was made at a positive charge, since the search stops where PBEsol shows no level of the defect's own for more holes, so such a state isn't ruled out. That near the conduction-band bottom, and at so high a charge, (−1/−2) may not lie in the gap at all, given the error of the correction for the cell's size.", "Another form of this crystal is 5 meV per atom lower, so this one may be unstable to a distortion that this supercell can't hold.", "The remaining notes are on the crystal's structure and ground state.", "At its size, the gap in r²SCAN is typically 20 to 40% too narrow, by our tests, and can be under half the real one."]}, "run_times": {"this_property": ["Our DFT code, r²SCAN single point (2 atoms, 6×6×6 k-mesh): 2 s on 4 vCPUs (AMD EPYC 9R05).", "Our DFT code, HSE06 single point with band energies (2 atoms, 7×7×7 k-mesh, bands at 3 k-points): 6 s on 16 vCPUs (AMD EPYC).", "Our DFT code, r²SCAN single point with band energies (2 atoms, 432 k-points, bands at 4 k-points): 3 s on 4 vCPUs (Intel Xeon 6975P-C).", "Our DFT code, r²SCAN DFPT Γ-point phonons, permittivity and Born charges with their ground state (2 atoms, 7×7×7 k-mesh, 10×10×10 k-mesh for the density and further k-points of its own for the field's response): 12 s on 4 vCPUs (Intel Xeon 6975P-C).", "pydefect, finite-size charge corrections, 43 runs: 1 to 4 s each on 4 vCPUs, summing to 86 s.", "Our DFT code, r²SCAN relaxation of a supercell's atoms, to compare its spins, 2 runs (54 atoms, 1 k-point): 59 s (2 steps) and 5.9 min (spin-polarised, 5 steps) on 4 vCPUs (Intel Xeon).", "Our DFT code, HSE06 single point of the perfect supercell for the step to the valence-band top (54 atoms, 1 k-point): 18 s on 16 vCPUs (Intel Xeon).", "Our DFT code, HSE06 single point with band edges for the step to the valence-band top (2 atoms, 576 k-points): 9 s on 16 vCPUs (Intel Xeon).", "Our DFT code, HSE06 single point of a supercell, to compare its spins, 3 runs (54 atoms, 1 k-point): from 72 s to 5.6 min (spin-polarised) on 4 vCPUs (Intel Xeon), summing to 9.1 min.", "Its runs, timed or not, include those on the perfect crystal, and the semilocal search for the defect's structures."]}}